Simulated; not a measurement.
{"formula": "Cr2NiIr9", "space_group": "P4/mmm", "property": "orbital make-up of the electronic states", "method": {"name": "r²SCAN, with Löwdin's projections of the states", "program": "our DFT code", "known_error": "In our tests on 61 crystals, our DFT code and VASP agreed within 0.05 eV on a centre and 1 point on a share nine times in ten, but another choice of orbitals often changes a share by 10 to 60% of itself, and typically moves a centre by 0.1 eV, or by 0.3 for an early metal's d and 0.7 for a metal's p."}, "notes": ["Our DFT code projects the states on free atoms' orbitals, made orthogonal by Löwdin's method, and our own script averages over energy, so counts and shares are approximate.", "A shell's centre is the mean energy of the middle 80% of its filled states, over all its element's atoms, and its marks are the means around their 10% and 90% points. Its count includes its share of the bonds, so a formally empty shell has one too.", "Energies are from the Fermi level, and states are counted down to −12 eV, or −17 for Cr 3d. A shell may have gaps between its marks, so its centre is a mean and needn't be a level. Weight in a distant band can pull a mark far out, and the centre too.", "Densities of states are of both spins, and are converged to about 5%, except beside narrow peaks and in dips. Those at the Fermi level are averaged over about 0.1 eV, so beside a steep edge they take in its tail.", "The rest of the states lies in shells that aren't named, such as most elements' outer s, or in no orbital, as between the atoms. Most metals' empty p shells aren't projected on, so their neighbours' counts and shares take in part of that weight.", "These states are calculated without spin–orbit coupling, which would split Ir 5d.", "The remaining notes are on the crystal's structure and ground state.", "r²SCAN puts the magnetic metals Cr, Fe and Co too low in energy beside many of their compounds, so one that has been made can seem unstable, most of all where that element is among its competing phases.", "r²SCAN can give a metal moments that are too large, or that the real one lacks, and can choose the wrong order."], "values": {"filled_shells": {"Cr 3d": {"electrons_per_atom": 5.0, "centre_eV": -2.55, "lower_mark_eV": -5.8, "upper_mark_eV": -0.7}, "Ni 3d": {"electrons_per_atom": 8.7, "centre_eV": -2.21, "lower_mark_eV": -4.4, "upper_mark_eV": -0.7}, "Ir 5d": {"electrons_per_atom": 7.9, "centre_eV": -3.74, "lower_mark_eV": -6.4, "upper_mark_eV": -0.9}}, "states_at_the_fermi_level_per_eV_per_atom": 0.82, "mean_states_per_eV_per_atom_in_ranges_from_the_fermi_level": {"−1.5 to 0 eV": 1.1, "−0.3 to 0 eV": 0.84, "0 to 0.3 eV": 0.77, "0 to 1.5 eV": 0.84}, "shares_at_the_fermi_level_percent": {"Ir 5d": 68, "Cr 3d": 13, "Ni 3d": 10, "the rest": 9}, "states_at_the_fermi_level_per_eV_per_atom_of_its_element": {"Cr 3d": 0.64, "Ni 3d": 0.97, "Ir 5d": 0.75}}, "structure": {"cell": {"a": 3.795, "c": 11.395}, "sites": [["Cr", "2g", 0, 0, 0.33], ["Ni", "1a", 0, 0, 0], ["Ir", "1c", 0.5, 0.5, 0], ["Ir", "2e", 0, 0.5, 0.5], ["Ir", "2h", 0.5, 0.5, 0.3337], ["Ir", "4i", 0, 0.5, 0.1673]], "relaxed_in": "r²SCAN", "starting_structure": "a calculated one from the Alexandria database"}, "ground_state": {"method": "r²SCAN", "program": "our DFT code", "energy_above_hull_meV_per_atom": 28, "magnetic_order": "ferrimagnetic"}, "notes_on_the_results": {"notes": ["Within 1.5 eV of the Fermi level the density of states, per eV and atom and averaged over about 0.1 eV, is highest (1.49) at −1.40 eV. Within 1.5 eV of the Fermi level it is lowest (0.56) at the upper end of that range."]}, "run_times": {"this_property": ["Our DFT code, r²SCAN single point with density of states (12 atoms, 243 k-points, 1,734-point k-mesh for the density of states, spin-polarised): 65 s on 16 vCPUs (Intel Xeon)."]}}